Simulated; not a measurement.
{"formula": "Ba8IrPt2Au", "space_group": "Cmmm", "property": "Bader charges", "method": {"name": "r²SCAN, with Bader's analysis of the density", "program": "our DFT code", "known_error": "In our tests on over 100 crystals, our DFT code's and VASP's mean charges of an element differed by 0.01 e in the median, and by about 0.3 e at most, in perchlorates, where our DFT code's match a calculation with all the electrons."}, "notes": ["A Bader charge is not an oxidation state: in a salt it's usually smaller, and in an alloy it also counts how the atoms share the space.", "Our own script averages the atoms' charges, and gives any maximum of the density on a bond between two like atoms of a non-metal or metalloid to those atoms.", "Electrons between the atoms, as in an electride, count as an atom's unless the density has a maximum there.", "The values leave out spin–orbit coupling."], "structure": {"cell": {"a": 10.637, "b": 10.68, "c": 9.334}, "sites": [["Ba", "4i", 0, 0.2918, 0], ["Ba", "4j", 0, 0.3097, 0.5], ["Ba", "8o", 0.2011, 0, 0.2348], ["Ir", "2a", 0, 0, 0], ["Pt", "4l", 0, 0.5, 0.2466], ["Au", "2d", 0, 0, 0.5]], "relaxed_in": "r²SCAN", "starting_structure": "a calculated one from the Alexandria database"}, "values": {"mean_charges_e": {"Ba": 0.93, "Ir": -2.14, "Pt": -1.86, "Au": -1.6}, "mean_basin_volumes_Å3": {"Ba": 41.5, "Ir": 48.9, "Pt": 48.5, "Au": 52.2}}, "ground_state": {"method": "r²SCAN", "program": "our DFT code", "energy_above_hull_meV_per_atom": 3, "magnetic_order": "none"}, "notes_on_the_results": {"notes": ["The remaining notes are on the crystal's structure and ground state.", "The crystal's relaxation began in space group P2/m with 12 atoms in the primitive cell, and ended within 0.03 Å of the higher symmetry of space group Cmmm."]}, "run_times": {"this_property": ["Our DFT code, r²SCAN single point with Bader charges (12 atoms, 200 k-points): 25 s on 16 vCPUs (AMD EPYC)."]}}